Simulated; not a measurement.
{"formula": "La3Ni7Ga4", "space_group": "C2/m", "property": "electric field gradients and quadrupole couplings", "method": {"name": "r²SCAN", "program": "our DFT code", "known_error": "In our tests on 74 crystals, 83 quadrupole couplings of various elements lay typically 10% from the measured ones, and within 25% four times in five, though small ones can be far off."}, "notes": ["The gradients are for atoms at rest. Vzz is the tensor's principal value of largest size. A coupling is the size of eQVzz/h, for the isotope's tabulated quadrupole moment Q (Stone, IAEA, INDC(NDS)-0833, 2021). A site's number counts its element's sites in the structure's order.", "The gradient at Ni1, Ni2, Ni3 and Ni4 is less sure than the known error says. In our repeats of gradients over 0.3 × 10²¹ V/m² that passed our other checks, our DFT code's and VASP's sizes differed by over a quarter at 17 of 48 sites of Ni and 12 of 44 of Ir, against 4% of all others."], "structure": {"cell": {"a": 14.646, "b": 4.053, "c": 9.38, "beta": 122.97}, "sites": [["La", "2a", 0, 0, 0], ["La", "4i", 0.3126, 0, 0.3261], ["Ni", "2c", 0, 0, 0.5], ["Ni", "4i", 0.1093, 0, 0.8256], ["Ni", "4i", 0.3451, 0, 0.734], ["Ni", "4i", 0.5007, 0, 0.7001], ["Ga", "4i", 0.1095, 0, 0.377], ["Ga", "4i", 0.3199, 0, 0.9907]], "relaxed_in": "r²SCAN", "starting_structure": "a calculated one from the Alexandria database"}, "values": {"sites": {"La1": {"Vzz_1e21_V_per_m2": -5.53, "asymmetry": 0.19, "isotope": "139La", "quadrupole_coupling_size_MHz": 27.6, "highest_NQR_line_MHz": 5.88}, "La2": {"Vzz_1e21_V_per_m2": 1.59, "asymmetry": 0.75, "isotope": "139La", "quadrupole_coupling_size_MHz": 7.91, "highest_NQR_line_MHz": 1.59}, "Ni1": {"Vzz_1e21_V_per_m2": 3.77, "asymmetry": 0.45, "isotope": "61Ni", "quadrupole_coupling_size_MHz": 14.8, "highest_NQR_line_MHz": 7.63}, "Ni2": {"Vzz_1e21_V_per_m2": 4.61, "asymmetry": 0.58, "isotope": "61Ni", "quadrupole_coupling_size_MHz": 18.1, "highest_NQR_line_MHz": 9.52}, "Ni3": {"Vzz_1e21_V_per_m2": -5.49, "asymmetry": 0.53, "isotope": "61Ni", "quadrupole_coupling_size_MHz": 21.5, "highest_NQR_line_MHz": 11.2}, "Ni4": {"Vzz_1e21_V_per_m2": -0.72, "asymmetry": 0.79, "isotope": "61Ni", "quadrupole_coupling_size_MHz": 2.82, "highest_NQR_line_MHz": 1.55}, "Ga1": {"Vzz_1e21_V_per_m2": 9.2, "asymmetry": 0.07, "Vzz_axis": "at 85° to its shortest bond (to Ni)", "isotope": "69Ga", "quadrupole_coupling_size_MHz": 38.0, "highest_NQR_line_MHz": 19.0}, "Ga2": {"Vzz_1e21_V_per_m2": -4.72, "asymmetry": 0.56, "Vzz_axis": "at 55° to its shortest bond (to Ni)", "isotope": "69Ga", "quadrupole_coupling_size_MHz": 19.5, "highest_NQR_line_MHz": 10.3}}}, "ground_state": {"method": "r²SCAN", "program": "our DFT code", "energy_above_hull_meV_per_atom": 57, "magnetic_order": "none"}, "notes_on_the_results": {"notes": ["By Löwdin's projections, Ga1's p orbital along the axis of Vzz holds 0.73 electrons, and the two across it 0.89 each on average; Ga2's p orbital along the axis of Vzz holds 0.88 electrons, and the two across it 0.75 each on average. These counts move charge from anions to cations, so they compare only between sites with like neighbours, and to about 0.03 electron. In our tests an imbalance of under 0.2 electron followed the gradient poorly.", "At La1, La2, Ni1, Ni2, Ni3 and Ni4, a coarser mesh of k-points may change the gradient by up to a quarter, or by 0.04 × 10²¹ V/m² where it is small."]}, "run_times": {"this_property": ["Our DFT code, r²SCAN single point with electric field gradients, 2 runs (14 atoms): 36 s (384 k-points) and 48 s (882 k-points) on 16 vCPUs.", "Our DFT code, r²SCAN single point (14 atoms, 384 k-points): 27 s on 16 vCPUs (AMD EPYC).", "Together these used 30 vCPU-minutes."]}}